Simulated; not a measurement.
{"property": "adsorption energy", "adsorbate": "C2H6", "adsorbate_name": "ethane", "adsorbate_formula": "C2H6", "surface": "Ru(0001), with a quarter layer of O in hcp hollows (2×2)", "series": ["Adsorption of ethyl compounds, EtX, on Ru(0001), with a quarter layer of O in hcp hollows (2×2), changing the head group X", "Adsorption of the C2 hydrocarbons on Ru(0001), with a quarter layer of O in hcp hollows (2×2), changing the order of the C–C bond", "Adsorption of C2H6 on metals with adsorbed O, changing the metal, with its usual cover of O", "Adsorption of C2H6 on the metals, nitrides and oxides that meet in selective deposition, changing the surface", "Adsorption of C2H6 on Ru(0001), changing how the surface is ended"], "definition": "The energy of the slab with one adsorbate, less those of the relaxed clean slab and the free adsorbate, so that a negative one means binding. It has no zero-point, thermal or spin–orbit term.", "method": "Plane-wave PAW DFT, with a dipole correction and Gaussian smearing of 0.2 eV, extrapolated to none. r²SCAN+rVV10 relaxed the slabs at a cutoff of 570 eV with a shifted 2×2 mesh, and their energies are single points with a shifted 3×3 mesh. rev-vdW-DF2, vdW-DF2 and RPBE each relaxed the lowest structure and its references again, with no search of its own (so a looser form may be lower in it) and with the slab scaled to its own lattice, at 510 eV (570 for vdW-DF2). The free adsorbate is in a box, at Γ with 0.01 eV of smearing. The DFT code's cutoffs are the middle of a smooth edge, and its single points have its search for lower electronic states. The slab's runs have no spin.", "slab": "The slab was cut from the bulk crystal, with 4 atomic layers. The lowest 2 are held at the bulk's places. Its cell has 64 Ru and 4 O, and one adsorbate on one side, which is 0.99 per nm².", "search": "The learned potential PET-MAD with D3 and another learned potential proposed poses from 240 starts and 48 further moves. DFT took a few steps in 10 trials, and went on to relax 4. The search was for the whole molecule, and didn't look for its reactions, whose products may lie much lower. Starts were put in contact, so a barrier may lie between the gas and a structure here.", "known_errors": "This sort of face wasn't checked against measurements. On others r²SCAN+rVV10 mostly bound small adsorbates too strongly, with mean errors of 23% for atoms, radicals and CO on bare metals, 31% for other molecules there and 41% on bare conducting compounds. Against the RPA on its own structures, on Cu, Ru, Mo and TiN, r²SCAN+rVV10 bound molecules more strongly by 0.42 eV on average (44%, in 38 cases), and atoms and radicals by 0.45 eV (12%, in 17). rev-vdW-DF2 did so by 21% and 13%. In 70 random cases, two searches that were at least as thorough as this one differed by over 0.05 eV in five (by up to 1.2 eV, or about 50%), and in a sixth only one of them found a minimum with the molecule whole. So a lower structure is missed in a few per cent or more. In 25 cases, 1.3 to 2 times the area moved the energy by 0.02 eV on average (1%), and 0.19 at most. On ten metallic faces two more held layers moved CO's and O's energies by 0.06 eV on average (2%), and by 0.13 at most.", "adsorption_energy_eV": {"r²SCAN+rVV10": -0.53, "rev-vdW-DF2": -0.41, "vdW-DF2": -0.31, "RPBE": -0.02}, "agreement": "The 4 functionals agree on the sign. They span 0.51 eV, or 96% of r²SCAN+rVV10's value.", "in_r²SCAN+rVV10": {"geometry": {"about": "A bond here is a distance within 0.4 Å of the sum of two covalent radii, or 0.3 Å with H.", "binding": "1 of its H is bonded to 1 Ru of the surface.", "bonds_to_the_surface": {"adsorbate H (which had bonds to 1 C) to surface Ru": {"ang": [2.01], "bond_index_ICOBI": [0.07]}}, "height_of_its_lowest_C_over_the_outermost_O_ang": 1.65, "its_most_changed_bonds_free_and_adsorbed_ang": {"C–H": [[1.091, 1.127], [1.091, 1.093], [1.091, 1.089], [1.091, 1.092]], "C–C": [[1.522, 1.517]]}, "largest_move_in_the_slab_but_for_H_ang": {"Ru": 0.03}, "shortest_distance_to_its_periodic_images_ang": 8.04}, "parts_of_the_energy_eV": {"straining_the_slab": 0.02, "straining_the_adsorbate": 0.05, "joining_the_two_in_those_shapes": -0.6}, "rVV10's_term_within_the_whole_eV": -0.27, "bader_charges_e": {"net_on_the_adsorbate's_atoms": 0.04, "at_its_closest_bonds_before_and_after": {"adsorbate H (which had bonds to 1 C)": [-0.02, -0.08], "surface Ru": [-0.01, 0.03]}}, "dipole_of_the_free_adsorbate_debye": 0.0, "work_function_clean_and_covered_eV": [5.29, 4.83], "d_band_centre_of_the_clean_site_from_the_fermi_level_eV": {"Ru": -1.64}, "structure": {"about": "In Å, from the slab's nearest atom, with z along the outward normal.", "cell_ang": [[10.788, 0.0, 0.0], [-5.394, 9.343, 0.0], [0.0, 0.0, 28.0]], "adsorbate": ["C 1.27 0.19 3.63", "C -0.03 0.10 2.84", "H 1.67 -0.80 3.84", "H 1.09 0.71 4.58", "H 2.02 0.76 3.08", "H -0.82 -0.44 3.36", "H 0.15 -0.53 1.93", "H -0.41 1.09 2.57"], "nearest_atoms_of_the_slab": ["Ru 0.00 0.00 0.00", "O 0.01 3.11 1.19", "O 2.70 -1.56 1.19", "Ru 1.28 -2.39 0.06", "Ru -1.43 2.30 0.05", "Ru -1.27 -2.39 0.06", "O -2.68 -1.56 1.20", "Ru 2.71 0.09 0.06", "Ru 1.44 2.30 0.06", "Ru -2.70 0.09 0.06"]}}, "as_the_other_functionals_relaxed_it": {"rev-vdW-DF2": {"lattice_longer_by_percent": 0.5, "bond_from_its_H_to_Ru_ang": 2.04}, "vdW-DF2": {"lattice_longer_by_percent": 3.6, "binding": "Its H is near enough to the surface's Ru for a long or partial bond.", "distance_from_its_H_to_Ru_ang": 2.26}, "RPBE": {"lattice_longer_by_percent": 1.4, "binding": "No atom of it is within bonding distance of the surface, and it has no ordinary hydrogen bond.", "distance_from_its_H_to_O_ang": 3.44}}, "orbital_levels_from_the_vacuum_eV": {"about": "An empty level within 1.2 eV of the vacuum is left out.", "r²SCAN+rVV10": {"free_adsorbate": {"highest_filled": -8.42}}}, "runs_below": "They are those on the slab with its adsorbate, and any that ran out of memory. The references' had like inputs, and are left out with their warnings. The first steps were stopped after six on purpose, which the DFT code can call a failure.", "run_times": ["relaxations with a learned potential, and not DFT (76 atoms): 12 s on one shared H100.", "search for poses with the learned potential PET-MAD-S 1.6.0 and D3 (76 atoms): 992 s on 16 vCPUs (AMD EPYC).", "r²SCAN+rVV10 first steps from several poses in the DFT code, 3 runs (76 atoms): 1,504 to 2,976 s each on 8 vCPUs (Intel Xeon).", "r²SCAN+rVV10 relaxation, 4 runs (76 atoms): 109 to 1,062 s each on 8 vCPUs (AMD EPYC, Intel Xeon).", "r²SCAN+rVV10 single point, 3 runs (76 atoms): 322 to 660 s each on 8 vCPUs (AMD EPYC).", "rev-vdW-DF2 relaxation (76 atoms): 653 s on 8 vCPUs (AMD EPYC).", "rev-vdW-DF2 single point (76 atoms): 164 s on 8 vCPUs (AMD EPYC).", "vdW-DF2 relaxation (76 atoms): 695 s on 8 vCPUs (AMD EPYC).", "vdW-DF2 single point (76 atoms): 212 s on 8 vCPUs (Intel Xeon).", "RPBE relaxation (76 atoms): 1,001 s on 8 vCPUs (Intel Xeon).", "RPBE single point (76 atoms): 107 s on 8 vCPUs (AMD EPYC)."]}